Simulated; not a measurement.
{"formula": "CaPd6Al4", "space_group": "P-6m2", "property": "Bader charges", "method": {"name": "r²SCAN, with Bader's analysis of the density", "program": "our DFT code", "known_error": "In our tests on over 100 crystals, our DFT code's and VASP's mean charges of an element differed by 0.01 e in the median, and by about 0.3 e at most, in perchlorates, where our DFT code's match a calculation with all the electrons."}, "notes": ["Sites are numbered by element in the order of the structure's list, and are given only where an element's atoms differ by 0.05 e or more.", "A Bader charge is not an oxidation state: in a salt it's usually smaller, and in an alloy it also counts how the atoms share the space.", "Our own script averages the atoms' charges, and gives any maximum of the density on a bond between two like atoms of a non-metal or metalloid to those atoms.", "Electrons between the atoms, as in an electride, count as an atom's unless the density has a maximum there."], "structure": {"cell": {"a": 7.27, "c": 3.885}, "sites": [["Ca", "1a", 0, 0, 0], ["Pd", "3j", 0.5322, 0.4678, 0], ["Pd", "3k", 0.1988, 0.8012, 0.5], ["Al", "1c", "1/3", "2/3", 0], ["Al", "3k", 0.7977, 0.2023, 0.5]], "relaxed_in": "r²SCAN", "starting_structure": "a calculated one from the Alexandria database"}, "values": {"mean_charges_e": {"Ca": 1.43, "Pd": -1.37, "Al": 1.7}, "charges_of_unlike_sites_e": {"Pd1": -1.45, "Pd2": -1.3, "Al1": 1.93, "Al2": 1.62}, "mean_basin_volumes_Å3": {"Ca": 13.4, "Pd": 22.3, "Al": 7.6}}, "ground_state": {"method": "r²SCAN", "program": "our DFT code", "energy_above_hull_meV_per_atom": 15, "magnetic_order": "none"}, "run_times": {"this_property": ["Our DFT code, r²SCAN single point with Bader charges (11 atoms, 637 k-points): 42 s on 4 vCPUs (AMD EPYC)."]}}